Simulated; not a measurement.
{"series": "Ru through graphene with a single C vacancy, under biaxial tension", "what_changes": "the strain", "about": "These values are gathered from the members' own records, and the series may have further members that aren't given here. A pair of members is compared in the methods that have both. The methods disagree on it if two put it in opposite orders, each by more than any stated margin, and it's otherwise too close to tell if one is within that margin. Signs are counted likewise. A percentage is null where the mean size is within the margin. Agreement between methods doesn't show that they're right.", "quantities": [{"quantity": "the barrier for one neutral atom to pass through, from where it lands on the upper face (0 where it falls into the opening; a low one can hide a deep trap, as it leaves out the energy to get away), in eV", "methods_and_checks": ["Plane-wave PAW DFT in our DFT code, on a neutral, free-standing sheet. r²SCAN+rVV10 (in TaS₂ and NbS₂, rev-vdW-DF2) relaxed the minima and paths, which the learned potential PET-MAD-S 1.6 proposed, and the other functionals are single points at its structures. The barriers are unchecked, as we found no measured one for a metal's passage through a known opening. Against related measurements, mostly on supported sheets or bulk crystals, r²SCAN+rVV10 missed two of our marks. Taking a top under the free atom's energy plus 0.3 eV as passable, it gave 4 of 5 reported outcomes (3 of them inferred with DFT's help), but not the only one that was blocked, Au at bilayer silica. For K on graphene it gave a binding 46% (0.46 eV) stronger, and a height just over 7% lower, than those on graphite, against marks of 25% and 7%. It met our marks on 6 bond lengths in graphene's holes (1.2% off on average; 4 are EXAFS fits of N-doped carbon powders) and on adatoms' sites and magnetism (5 of 6 right, but not Co's site). The search can miss a lower path or minimum. A second one, with other random starts and twice the effort, moved 5 of 58 random cases' barriers by over 0.1 eV: one down by 0.4 eV (53%), and four up by 8 to 14%. Another learned potential led DFT to a barrier over 0.1 eV lower in 2 of 27 (by 4 to 5%), and to such a deeper minimum in 1 of 28 (by 7% of its binding). Cells about twice as large moved 10 barriers by 0.05 eV on average (1.5% of their mean, but 45% of the smallest), and their binding energies by up to 7%, though the cases that depend most on the k-mesh weren't among them. In 4 cases VASP, on the same structures, differed by up to 0.02 eV in the barrier (at most 8%) and up to 0.13 eV in the binding energy (29% of that one)."], "members": [{"member": "0%", "note": "In r²SCAN+rVV10 the opening holds the atom 7.1 eV more tightly than the perfect sheet does, so getting away costs more than passing.", "r²SCAN+rVV10": 4.03, "HSE06+rVV10": 4.21, "rev-vdW-DF2": 4.01, "RPBE": 4.18}, {"member": "2%", "note": "In r²SCAN+rVV10 the opening holds the atom 7.3 eV more tightly than the perfect sheet does, so getting away costs more than passing.", "r²SCAN+rVV10": 3.07, "HSE06+rVV10": 3.09, "rev-vdW-DF2": 3.33, "RPBE": 3.56}, {"member": "4%", "note": "In r²SCAN+rVV10 the opening holds the atom 7.3 eV more tightly than the perfect sheet does, so getting away costs more than passing.", "r²SCAN+rVV10": 2.1, "HSE06+rVV10": 2.14, "rev-vdW-DF2": 2.34, "RPBE": 2.49}, {"member": "6%", "note": "In r²SCAN+rVV10 the cell's moment is 0 μB at the upper landing and 2 at the top, so the barrier assumes that the spin changes freely on the way. In r²SCAN+rVV10 the opening holds the atom 7.2 eV more tightly than the perfect sheet does, so getting away costs more than passing.", "r²SCAN+rVV10": 1.4, "HSE06+rVV10": 1.42, "rev-vdW-DF2": 1.64, "RPBE": 1.74}], "agreement": {"margin": 0.1, "all methods": {"on_each_member's_sign": {"agree": 4, "disagree": 0}, "on_each_pair's_order": {"agree": 6, "disagree": 0}}, "HSE06+rVV10 against r²SCAN+rVV10": {"on_each_member's_sign": {"agree": 4, "disagree": 0}, "on_each_pair's_order": {"agree": 6, "disagree": 0}, "mean_difference": 0.065, "mean_absolute_difference_as_percent_of_the_mean_size": 2.5, "mean_absolute_difference_in_changes_between_members_as_percent_of_their_mean_size": 5.6}, "rev-vdW-DF2 against r²SCAN+rVV10": {"on_each_member's_sign": {"agree": 4, "disagree": 0}, "on_each_pair's_order": {"agree": 6, "disagree": 0}, "mean_difference": 0.18, "mean_absolute_difference_as_percent_of_the_mean_size": 7.2, "mean_absolute_difference_in_changes_between_members_as_percent_of_their_mean_size": 9.5}, "RPBE against r²SCAN+rVV10": {"on_each_member's_sign": {"agree": 4, "disagree": 0}, "on_each_pair's_order": {"agree": 6, "disagree": 0}, "mean_difference": 0.342, "mean_absolute_difference_as_percent_of_the_mean_size": 12.9, "mean_absolute_difference_in_changes_between_members_as_percent_of_their_mean_size": 12.1}}}, {"quantity": "the atom's binding energy in the deepest minimum that was found at the opening with the sheet's atoms in their places, from the free atom (positive where it binds), in eV", "methods_and_checks": ["Plane-wave PAW DFT in our DFT code, on a neutral, free-standing sheet. r²SCAN+rVV10 (in TaS₂ and NbS₂, rev-vdW-DF2) relaxed the minima and paths, which the learned potential PET-MAD-S 1.6 proposed, and the other functionals are single points at its structures. The barriers are unchecked, as we found no measured one for a metal's passage through a known opening. Against related measurements, mostly on supported sheets or bulk crystals, r²SCAN+rVV10 missed two of our marks. Taking a top under the free atom's energy plus 0.3 eV as passable, it gave 4 of 5 reported outcomes (3 of them inferred with DFT's help), but not the only one that was blocked, Au at bilayer silica. For K on graphene it gave a binding 46% (0.46 eV) stronger, and a height just over 7% lower, than those on graphite, against marks of 25% and 7%. It met our marks on 6 bond lengths in graphene's holes (1.2% off on average; 4 are EXAFS fits of N-doped carbon powders) and on adatoms' sites and magnetism (5 of 6 right, but not Co's site). The search can miss a lower path or minimum. A second one, with other random starts and twice the effort, moved 5 of 58 random cases' barriers by over 0.1 eV: one down by 0.4 eV (53%), and four up by 8 to 14%. Another learned potential led DFT to a barrier over 0.1 eV lower in 2 of 27 (by 4 to 5%), and to such a deeper minimum in 1 of 28 (by 7% of its binding). Cells about twice as large moved 10 barriers by 0.05 eV on average (1.5% of their mean, but 45% of the smallest), and their binding energies by up to 7%, though the cases that depend most on the k-mesh weren't among them. In 4 cases VASP, on the same structures, differed by up to 0.02 eV in the barrier (at most 8%) and up to 0.13 eV in the binding energy (29% of that one)."], "members": [{"member": "0%", "r²SCAN+rVV10": 8.54, "HSE06+rVV10": 8.35, "rev-vdW-DF2": 9.02, "RPBE": 8.03}, {"member": "2%", "r²SCAN+rVV10": 8.96, "HSE06+rVV10": 8.9, "rev-vdW-DF2": 9.55, "RPBE": 8.51}, {"member": "4%", "r²SCAN+rVV10": 9.27, "HSE06+rVV10": 9.18, "rev-vdW-DF2": 9.95, "RPBE": 8.89}, {"member": "6%", "r²SCAN+rVV10": 9.44, "HSE06+rVV10": 9.3, "rev-vdW-DF2": 10.23, "RPBE": 9.14}], "agreement": {"margin": 0.1, "all methods": {"on_each_member's_sign": {"agree": 4, "disagree": 0}, "on_each_pair's_order": {"agree": 6, "disagree": 0}}, "HSE06+rVV10 against r²SCAN+rVV10": {"on_each_member's_sign": {"agree": 4, "disagree": 0}, "on_each_pair's_order": {"agree": 6, "disagree": 0}, "mean_difference": -0.12, "mean_absolute_difference_as_percent_of_the_mean_size": 1.3, "mean_absolute_difference_in_changes_between_members_as_percent_of_their_mean_size": 14.6}, "rev-vdW-DF2 against r²SCAN+rVV10": {"on_each_member's_sign": {"agree": 4, "disagree": 0}, "on_each_pair's_order": {"agree": 6, "disagree": 0}, "mean_difference": 0.635, "mean_absolute_difference_as_percent_of_the_mean_size": 7.0, "mean_absolute_difference_in_changes_between_members_as_percent_of_their_mean_size": 33.9}, "RPBE against r²SCAN+rVV10": {"on_each_member's_sign": {"agree": 4, "disagree": 0}, "on_each_pair's_order": {"agree": 6, "disagree": 0}, "mean_difference": -0.41, "mean_absolute_difference_as_percent_of_the_mean_size": 4.5, "mean_absolute_difference_in_changes_between_members_as_percent_of_their_mean_size": 23.3}}}]}